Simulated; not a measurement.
{"formula": "La5Sn3Br", "space_group": "P6_3/mcm", "property": "electric field gradients and quadrupole couplings", "method": {"name": "r²SCAN", "program": "dft", "known_error": "In our tests on 74 crystals, none a known magnet or with a U, 83 quadrupole couplings lay typically 10% from the measured ones, but small ones can be far off, and in four salts with nearly degenerate d orbitals Fe's Mössbauer splittings were mostly 1.6 to 3 times too large."}, "notes": ["The gradients are for atoms at rest. Vzz is the tensor's principal value of largest size. A coupling is the size of eQVzz/h, for the isotope's tabulated quadrupole moment Q (Stone, IAEA, INDC(NDS)-0833, 2021). A site's number counts its element's sites in the structure's order.", "Spin–orbit coupling is left out, which can move the gradients at and beside Sn. In our tests it moved some heavy elements' by next to nothing, and Bi's in Bi₂Se₃ by over half.", "The gradients are those of the magnetic state, whose order, uneven filling of the orbitals or slight distortion can give a site a gradient or an asymmetry that the structure's symmetry forbids. Where it makes a site's atoms differ, the largest is given. An NQR line leaves out the hyperfine field of that order, which would split it.", "The remaining notes are on the crystal's structure and ground state.", "r²SCAN can give a metal moments that are too large, or that the real one lacks, and can choose the wrong order."], "caution": "Some of these results are doubtful; see the notes after them.", "structure": {"cell": {"a": 9.71, "c": 7.042}, "sites": [["La", "4d", "1/3", "2/3", 0], ["La", "6g", 0.2698, 0, 0.25], ["Sn", "6g", 0.6138, 0, 0.25], ["Br", "2b", 0, 0, 0]], "relaxed_in": "r²SCAN", "starting_structure": "a measured one from the Crystallography Open Database"}, "values": {"sites": {"La1": {"Vzz_1e21_V_per_m2": 7.04, "asymmetry": 0.0, "isotope": "139La", "quadrupole_coupling_size_MHz": 35.1, "highest_NQR_line_MHz": 7.51}, "La2": {"Vzz_1e21_V_per_m2": -6.89, "asymmetry": 0.35, "isotope": "139La", "quadrupole_coupling_size_MHz": 34.3, "highest_NQR_line_MHz": 7.26}, "Sn": {"Vzz_1e21_V_per_m2": 8.65, "asymmetry": 0.01}, "Br": {"Vzz_1e21_V_per_m2": -2.27, "asymmetry": 0.0, "Vzz_axis": "along c (towards a neighbouring Br)", "isotope": "79Br", "quadrupole_coupling_size_MHz": 17.0, "highest_NQR_line_MHz": 8.48}}}, "ground_state": {"method": "r²SCAN", "program": "dft", "energy_above_hull_meV_per_atom": 0, "magnetic_order": "ferromagnetic"}, "notes_on_the_results": {"notes": ["By Löwdin's projections, Br's p orbital along the axis of Vzz holds 1.76 electrons, and the two across it 1.74 each on average. These counts move charge from anions to cations, so they compare only between sites with like neighbours, and to about 0.03 electron. In our tests an imbalance of under 0.2 electron followed the gradient poorly.", "At La1, La2 and Sn, a coarser mesh of k-points may change the gradient by up to a quarter, or by 0.04 × 10²¹ V/m² where it is small."]}, "run_times": {"this_property": ["r²SCAN single point with electric field gradients, 2 runs (18 atoms, spin-polarised): 45 s (175 k-points) and 75 s (441 k-points) on 16 vCPUs (AMD EPYC).", "r²SCAN single point (18 atoms, 175 k-points, spin-polarised): 77 s on 16 vCPUs (AMD EPYC).", "Together these used 53 vCPU-minutes."]}}